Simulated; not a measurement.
{"formula": "K3Mn4F12", "space_group": "Im-3m", "property": "Bader charges", "method": {"name": "r²SCAN+U (U = 1.7 eV on Mn), with Bader's analysis of the density", "program": "our DFT code", "known_error": "In our tests on over 100 crystals, our DFT code's and VASP's mean charges of an element differed by 0.01 e in the median, and by about 0.3 e at most, in perchlorates, where our DFT code's match a calculation with all the electrons."}, "notes": ["A Bader charge is not an oxidation state: in a salt it's usually smaller, and in an alloy it also counts how the atoms share the space.", "Our own script averages the atoms' charges, and gives any maximum of the density on a bond between two like atoms of a non-metal or metalloid to those atoms.", "Electrons between the atoms, as in an electride, count as an atom's unless the density has a maximum there.", "The remaining notes are on the crystal's structure and ground state.", "r²SCAN+U can choose the wrong magnetic order, or give one to a crystal that really has none."], "caution": "The crystal's structure or ground state is in some doubt; see the notes after the results.", "structure": {"cell": {"a": 8.222}, "sites": [["K", "6b", 0, 0.5, 0.5], ["Mn", "8c", 0.25, 0.25, 0.25], ["F", "24h", 0, 0.2574, 0.2574]], "relaxed_in": "r²SCAN+U (U = 1.7 eV on Mn)", "starting_structure": "a calculated one from the Alexandria database"}, "values": {"mean_charges_e": {"K": 0.9, "Mn": 1.76, "F": -0.81}, "mean_basin_volumes_Å3": {"K": 17.9, "Mn": 9.1, "F": 14.8}}, "ground_state": {"method": "r²SCAN+U", "program": "our DFT code", "energy_above_hull_meV_per_atom": 0, "magnetic_order": "ferromagnetic"}, "notes_on_the_results": {"notes": ["The basins leave out 4% of the cell, where the density is under 0.001 electrons per bohr³.", "The remaining notes are on the crystal's structure and ground state.", "The crystal comes out as a metal with its U, which suits insulators: a U favours moments, and an order of charges or orbitals that would open a gap can be missed."]}, "run_times": {"this_property": ["Our DFT code, r²SCAN+U single point with Bader charges (19 atoms, 8×8×8 k-mesh, spin-polarised): 30 s on 16 vCPUs (Intel Xeon)."]}}